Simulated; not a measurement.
{"formula": "Li(N2H4)2(BH4)", "space_group": "Pca2_1", "property": "band gap", "method": {"name": "HSE06, without phonons or spin–orbit coupling, but for the values that name the coupling", "program": "dft"}, "notes": ["Coordinates of k are in the reciprocal axes of the conventional cell."], "caution": "The crystal's structure or ground state is in some doubt; see the notes after the results.", "structure": {"cell": {"a": 11.739, "b": 6.373, "c": 7.378}, "sites": [["Li", "4a", 0.2195, 0.0132, -0.0321], ["B", "4a", -0.0037, 0.3158, 0.2806], ["N", "4a", 0.1359, 0.1695, 0.7604], ["N", "4a", 0.1485, 0.8633, 0.3366], ["N", "4a", 0.2109, 0.2483, 0.6208], ["N", "4a", 0.1828, 0.7909, 0.1598], ["H", "4a", -0.0181, 0.785, 0.6426], ["H", "4a", 0.0011, 0.7989, 0.9135], ["H", "4a", 0.0843, 0.0616, 0.7], ["H", "4a", 0.091, 0.9814, 0.3177], ["H", "4a", 0.0994, 0.6073, 0.7687], ["H", "4a", 0.0674, 0.4554, 0.2995], ["H", "4a", 0.0846, 0.2889, 0.8038], ["H", "4a", 0.107, 0.7469, 0.4051], ["H", "4a", 0.168, 0.3559, 0.5443], ["H", "4a", 0.1246, 0.6872, 0.1096], ["H", "4a", 0.2427, 0.7117, 0.6778], ["H", "4a", 0.2233, 0.3227, 0.1836]], "relaxed_in": "r²SCAN+rVV10", "starting_structure": "a measured one from the Crystallography Open Database"}, "values": {"band_gap_eV": 7.14, "gap_type": "indirect", "valence_top_at": "zone-boundary point k = (0, 0.5, 0)", "conduction_bottom_at": "Γ", "least_direct_gap_eV": 7.19, "least_direct_gap_at": "Γ", "band_gap_with_spin_orbit_eV": 7.14}, "ground_state": {"method": "r²SCAN+rVV10", "program": "dft", "energy_above_hull_meV_per_atom": 223, "band_gap_eV": 6.0, "magnetic_order": "none"}, "notes_on_the_results": {"notes": ["Spin–orbit coupling doesn't change the gap in r²SCAN on this structure, and so is taken not to change HSE06's.", "The remaining notes are on the crystal's structure and ground state.", "The crystal's relaxation moved far from the starting structure.", "Its volume ends 8% smaller than in the measured structure from which it began. The calculation leaves out thermal and zero-point expansion."], "on_the_method": {"known_error": "In our tests on 19 crystals other than halides to which it gave over 6 eV, HSE06 missed the measured gap, mostly an edge of absorption, by 0.65 eV on average, and was usually too narrow."}}, "run_times": {"this_property": ["HSE06 single point with band energies (72 atoms, 12 k-points, bands at 9 k-points): 39 s on 16 vCPUs (AMD EPYC).", "r²SCAN single point (72 atoms, 18 k-points): 29 s on 4 vCPUs (AMD EPYC).", "r²SCAN single point (72 atoms, 90 k-points): 24 s on 16 vCPUs (AMD EPYC).", "r²SCAN single point with band energies, 3 runs (72 atoms, 18 k-points): from 11 s (bands at 6 k-points) to 35 s (bands at 60 k-points) on 16 vCPUs (AMD EPYC), summing to 61 s.", "r²SCAN+SOC single point with band energies (72 atoms, 18 k-points, with a search for the band edges over many further k-points): 2.3 min on 16 vCPUs (AMD EPYC).", "Together these used 72 vCPU-minutes.", "Of these, the runs added for a study of the band edges with spin–orbit coupling (methods run: r²SCAN, r²SCAN+SOC) used 61 vCPU-minutes.", "A calculation may also rest on runs that weren't added for it."]}}